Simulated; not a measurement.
{"film": "amorphous InGaZnO₄ of low density (5.24 g/cm³)", "defect": "an oxygen vacancy", "method": "Plane-wave PAW DFT in VASP 6.6.1, with the potentials In_d, Ga_d_GW, Zn, O and H, at 450 eV, in a periodic amorphous cell of about 72 metal atoms, made self-consistent at the one k-point (¼, ¼, ¼). Each run begins with a rough one in PBEsol, which in a charged cell gives a BRMIX warning, as it starts from neutral atoms. Every run is a single point at a structure that r²SCAN relaxed in our DFT code, in a cell that a learned potential had quenched. A defect's structure is a minimum from a search about one site. It needn't be the lowest there, nor its charge the stable one. The cell has one defect for about 100 O, and a uniform background cancels any charge. Its O are matched to the perfect film's by the least movement, which also names any vacant site, and a distance from the defect is from the nearest of that site and its H. r²SCAN and LAK are meta-GGAs, and HSE06 is a screened hybrid. A shift is a core electron's binding energy, as XPS sees it, less its element's mean in the perfect cell. An initial-state shift has no hole, and is that of the depth of r²SCAN's 1s level, for the metals too. A shift with the hole comes from the cost in total energy of taking an electron from one atom's O 1s, In 3d, Ga 2p or Zn 2p shell and out of the cell, while the valence electrons relax, without spin, and the atoms and the other core electrons are held. That cost less the 1s level's depth is set against its mean over eight O, or two atoms of that metal, drawn at random from the perfect cell, and the difference is added to the initial-state shift. A defect's cell is aligned with the perfect one on the levels of the half of the atoms that lie furthest from the defect. The atoms described are any hydroxyl's O, the nearest metal to any H on metal and, where electrons are trapped, the nearby metal or pair of metals whose spheres gain most s electrons in r²SCAN. Beside an H, those must also match the metals that hold the electrons in our DFT code. If that leaves no O or no metal, the most changed one is added, which is that within 4 Å whose 1s level the defect moves most, up or down. In, Ga and Zn count as bonded to O within 2.65, 2.35 and 2.5 Å, and to H within 2.45, 2.2 and 2.25, and H to O within 1.3.", "film's_making": "The film is modelled by 8 cubic, periodic and stoichiometric cells of 168 atoms, with no surface and no hydrogen of their own. A learned potential cooled each from a melt, at 10 K/ps from 1,900 to 700 K, in a swollen box that it then released, which left it less dense, with wider voids. r²SCAN relaxed the cells to zero pressure, though a cube keeps a shear stress of about 1 GPa, and aged them: it put a vacancy (neutral, and +2) or a proton at each O, or a hydride beside each metal atom, relaxed, undid that and relaxed again, and kept any form that was over 0.04 eV lower with no O–O or metal–metal bond. A wider search can still find lower ones. A sputtered or ALD film isn't made so, and its structure may differ.", "known_errors": "An initial-state shift can have the wrong sign beside a defect: in our first 450 or so defects, r²SCAN's hole added 0.4 to 1.0 eV at a hydroxyl, and took 0.3 to 1.0 eV from a metal with trapped electrons, 0.2 ± 0.1 from a hydride's metal and 0.1 ± 0.2 from an O beside a vacancy. Beside a charged defect that was alone, with no free carriers, the shifts would be roughly 0.2 eV higher for each positive charge and lower for each negative one, which can be 100% of them, and that isn't added. The few drawn atoms leave the zero of the shifts with a hole unsure by about 0.04 eV, or 8% of a shift of 0.5 eV. In five defects' cells, a cutoff of 600 eV or four k-points moved r²SCAN's shifts by at most 0.01 eV, or 2% of their mean size. Between gases, such shifts were within about 5% of those of PySCF with all electrons, though each metal had only two or three gases. No larger cell was tried, and no second code has repeated a film.", "lab_check": "Against hydroxyls' measured O 1s shifts in eight crystalline hydroxides and oxyhydroxides, r²SCAN's were 14% (0.16 eV) off on average, mostly too small, which passes our bar of 25%. LAK's and HSE06's were 12% off. In amorphous InGaZnO₄, ZnGa₂O₄ and ZnAl₂O₄, seven separations of O 1s from a metal's line, less the same in that metal's own oxide, were 92% (0.23 eV) off in r²SCAN, which misses that bar, though the sources themselves scatter by 0.1 to 0.3 eV. The shifts of metal–metal bonds in GaSe and InSe had the right sign and were 33% too small, but are too few for a test. No shift at a vacancy or a hydride was checked.", "series": "XPS shifts: oxygen vacancies in amorphous InGaZnO₄ of low density (5.24 g/cm³)", "cell": {"name": "cell 1, site 125", "atoms_with_no_defect": "In24 Ga24 Zn24 O96", "side_Å": 13.43, "film's_density_g/cm³": 5.24}, "charge": "+2", "metals_about_the_vacant_site_in_the_perfect_film": "GaZn2", "atoms_within_4_Å_of_the_defect_or_described_below,_by_their_numbers_in_this_cell,_xyz_in_Å": "the vacant site: 0.00 0.00 0.00; Zn 56: 0.66 -1.85 0.63; O 111: 2.30 -0.98 0.30; O 102: -1.22 -0.42 -2.36; O 159: 1.53 2.06 0.80; O 100: -0.31 -2.91 -0.76; Zn 62: -2.72 -0.44 -1.31; O 156: -0.57 -2.61 1.87; O 136: 0.08 2.79 -1.69; O 114: 1.27 -0.81 -2.91; Zn 53: 3.12 0.93 0.66; Zn 66: -0.18 -2.10 -2.61; In 8: 0.06 1.13 -3.19; Ga 44: 1.74 2.83 -0.85; Zn 68: 2.93 -0.58 -1.78; O 112: 2.90 1.48 -1.42; O 154: -2.07 0.00 3.03; O 108: -3.66 -0.36 0.22; Ga 27: 1.02 3.05 2.22", "about_this_form": ["The film doesn't go back once this defect is undone, so its changes include a lasting rearrangement."], "atoms": [{"line": "O 1s of atom 156", "is": "the most changed O within 4 Å", "neighbours_(and_how_many_O_each_metal_has)": "Zn at 1.90 Å (3 O), Ga at 1.96 Å (5 O), In at 2.23 Å (5 O), In at 2.49 Å (5 O)", "from_the_defect_Å": 3.26, "in_the_perfect_film": "Ga at 1.87 Å (4 O), Zn at 1.89 Å (4 O), In at 2.12 Å (5 O)", "moved_from_there_Å": 0.42, "initial-state_shift_in_r²SCAN_eV": 0.58, "of_which_the_change_from_the_perfect_film_eV": 1.15, "shift_with_the_hole_eV": {"r²SCAN": 0.38, "LAK": 0.39, "HSE06": 0.41}}, {"line": "Zn 2p of atom 56", "is": "the most changed metal within 4 Å", "neighbours": "O at 1.89, 1.90 and 1.99 Å; nearest metal In at 3.30 Å", "from_the_defect_Å": 2.07, "in_the_perfect_film": "O at 1.89, 1.93, 1.96 and 2.05 Å; nearest metal Zn at 3.06 Å", "moved_from_there_Å": 0.19, "initial-state_shift_in_r²SCAN_eV": 1.43, "of_which_the_change_from_the_perfect_film_eV": 1.88, "shift_with_the_hole_eV": {"r²SCAN": 1.28, "LAK": 1.29, "HSE06": 1.35}}], "other_atoms_within_4_Å": {"columns": "the atom (and its neighbours), its distance from the defect in Å, its initial-state shift in r²SCAN, and the change in that from the perfect film, in eV", "rows": ["O 111 (InZn3, was In2Zn) 2.52 0.94 1.12", "O 102 (InZn3) 2.69 0.59 0.43", "O 159 (Ga2Zn) 2.69 0.24 0.18", "O 100 (In2Zn2) 3.02 0.69 0.81", "Zn 62 (3 O) 3.05 1.41 0.76", "O 136 (InGa2) 3.26 0.53 0.04", "O 114 (InGaZn2) 3.28 0.49 0.19", "Zn 53 (4 O) 3.32 0.61 0.56", "Zn 66 (4 O) 3.36 0.22 0.29", "In 8 (5 O, was 6 O) 3.39 0.81 0.30", "Ga 44 (4 O) 3.43 0.51 0.31", "Zn 68 (5 O, was 4 O) 3.48 0.26 -0.26", "O 112 (InGaZn2) 3.55 0.31 -0.20", "O 154 (In2Zn) 3.67 -0.19 0.28", "O 108 (InGaZn) 3.69 0.47 0.10", "Ga 27 (4 O) 3.91 -0.13 0.04"]}, "initial-state_shifts_in_r²SCAN_of_the_cell's_95_O": {"mean_change_from_the_perfect_film_of_the_10_within_4_Å_eV": 0.41, "greatest_eV": {"here": 0.94, "at_the_same_sites_in_the_perfect_film": 0.74}, "number_over_+0.8_eV": {"here": 3, "at_the_same_sites_in_the_perfect_film": 0}}, "rough_addition_to_the_shifts_beside_the_defect_if_it_were_alone,_with_no_background_or_free_carriers,_as_a_point_charge_in_the_film's_calculated_static_permittivity_eV": 0.49, "mean_seconds_for_one_hole_on_16_vCPUs,_with_the_last_two_starting_from_r²SCAN's_orbitals": {"the start in PBEsol": 275, "r²SCAN": 461, "LAK": 540, "HSE06": 2806}, "run_times": ["r²SCAN ground state, with core levels and field gradients, in VASP, 2 runs (167 to 168 atoms): 872 to 1,159 s each on 16 vCPUs (AMD EPYC).", "single points with a core hole in r²SCAN, then LAK, then HSE06, in VASP, 2 runs (167 atoms): 3,898 to 4,268 s each on 16 vCPUs (AMD EPYC).", "LAK ground state, with core levels and field gradients, in VASP (167 atoms): 1,075 s on 16 vCPUs (AMD EPYC).", "HSE06 ground state, with core levels and field gradients, in VASP (167 atoms): 1,978 s on 16 vCPUs (Intel Xeon)."]}